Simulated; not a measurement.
{"formula": "C10H14N8O5", "space_group": "Pmmn", "property": "spin–orbit splittings at the band edges", "method": {"name": "r²SCAN with spin–orbit coupling", "program": "dft", "known_error": "In our tests on 11 semiconductors with no atom heavier than tellurium, r²SCAN's split-off energies were typically 5% under the measured ones (in Carrier and Wei, arXiv:cond-mat/0403409), while its gaps are usually too narrow, and its spin splittings have had only one test against measurement (Sakano et al., arXiv:1205.3005)."}, "notes": ["The bands, and so the gap, were made self-consistent with spin–orbit coupling, with no atom moved.", "The crystal has an inversion, which with time reversal keeps every level twofold, so no band's spins are split.", "Coordinates of k are in the reciprocal axes of the conventional cell.", "The remaining notes are on the crystal's structure and ground state.", "In a crystal of molecules, the gap in r²SCAN+rVV10 was typically 35 to 45% narrower than by G₀W₀ in our tests."], "structure": {"origin_choice": 2, "cell": {"a": 10.173, "b": 11.912, "c": 4.895}, "sites": [["C", "4e", 0.25, 0.0163, 0.088], ["C", "4e", 0.25, 0.5921, 0.9069], ["C", "4f", 0.579, 0.25, 0.1309], ["C", "8g", 0.0648, 0.591, 0.1914], ["H", "4e", 0.25, 0.0941, 0.9714], ["H", "4e", 0.25, 0.5758, 0.687], ["H", "4f", 0.0274, 0.25, 0.1017], ["H", "4f", 0.1748, 0.25, 0.5519], ["H", "4f", 0.5999, 0.25, 0.3501], ["H", "8g", 0.1032, 0.057, 0.4015], ["O", "2a", 0.25, 0.25, 0.4305], ["O", "8g", 0.0384, 0.1223, 0.7002], ["N", "8g", 0.1297, 0.6481, -0.0119], ["N", "8g", 0.1313, 0.4955, 0.2462]], "relaxed_in": "r²SCAN+rVV10", "starting_structure": "a measured one from the Crystallography Open Database"}, "values": {"r²SCAN_gap_without_the_coupling_eV": 5.26, "r²SCAN_gap_with_the_coupling_eV": 5.26, "valence_top_at": "Γ", "conduction_bottom_at": "zone-boundary point k = (0, 0, 0.5)", "valence_spin_splitting_meV": 0, "valence_spin_splitting_coefficient_α_eV_Å": 0, "conduction_spin_splitting_meV": 0, "conduction_spin_splitting_coefficient_α_eV_Å": 0}, "ground_state": {"method": "r²SCAN+rVV10", "program": "dft", "energy_above_hull_meV_per_atom": 114, "magnetic_order": "none"}, "notes_on_the_results": {"notes": ["Without the coupling, neither edge is a threefold level that lies clear of the other bands, so no split-off energy is given.", "The remaining notes are on the crystal's structure and ground state.", "Its volume ends 5% smaller than in the measured structure from which it began. The calculation leaves out thermal and zero-point expansion."]}, "run_times": {"this_property": ["r²SCAN single point (74 atoms, 16 k-points): 32 s on 4 vCPUs (Intel Xeon).", "r²SCAN single point (74 atoms, 72 k-points): 24 s on 16 vCPUs (Intel Xeon).", "r²SCAN single point with band energies, 2 runs (74 atoms, 16 k-points): 13 s (bands at 13 k-points) and 46 s (bands at 46 k-points) on 16 vCPUs (Intel Xeon).", "r²SCAN+SOC single point with band energies (74 atoms, 16 k-points, with a search for the band edges over many further k-points): 29 s on 16 vCPUs (Intel Xeon).", "Together these used 32 vCPU-minutes."]}}